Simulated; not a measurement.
{"formula": "Na2GdYO4", "space_group": "I-4m2", "property": "magnetic ordering temperature, exchange couplings and magnons", "method": {"name": "r²SCAN fit to collinear orders' energies, with a classical Monte Carlo", "program": "The DFT code and UppASD 6.0.2", "known_error": "Our tests had too few crystals with such spins to give its error."}, "notes": ["The couplings are from the energies of collinear orders, with the relaxed crystal held. 16 runs were made, in cells of up to 32 atoms. The k-meshes have 24 to 75 points.", "The Curie–Weiss temperature is much rougher than an ordering temperature, and can have the wrong sign where couplings compete.", "A coupling's neighbours are the number of such pairs that an atom of its first site has, on average.", "With the same couplings, quantum spins S would have mean-field and Curie–Weiss temperatures (S + 1)/S times as large as these classical ones.", "The model leaves out the spins' dipolar energy, which matters where they order at a few kelvin.", "The remaining notes are on the crystal's structure and ground state.", "The gap in r²SCAN is typically 20 to 30% too narrow, by our tests.", "r²SCAN can choose the wrong magnetic order, or give one to a crystal that really has none."], "caution": "Some of these results are doubtful; see the notes after them.", "structure": {"cell": {"a": 4.624, "c": 10.357}, "sites": [["Na", "2a", 0, 0, 0], ["Na", "2c", 0, 0.5, 0.25], ["Gd", "2b", 0, 0, 0.5], ["Y", "2d", 0, 0.5, 0.75], ["O", "4e", 0, 0, 0.2751], ["O", "4f", 0, 0.5, 0.5305]], "relaxed_in": "r²SCAN", "starting_structure": "a calculated one from the Open Quantum Materials Database"}, "values": {"neel_temperature_K": 1.8, "mean_field_temperature_K": 4.2, "curie_weiss_temperature_K": -4.4, "model_keeps_the_order": true, "magnon_bandwidth_meV": 0.32, "fastest_magnon_speed_km_per_s": 0.16, "mean_spins_with_what_they_induce_μB": {"Gd": 7.0}, "chief_couplings": [{"pair": "Gd–Gd", "distance_Å": 4.62, "neighbours": 4, "spins": "opposed", "J_meV": -0.27}, {"pair": "Gd–Gd", "distance_Å": 6.12, "neighbours": 8, "spins": "half opposed", "J_meV": 0.0}, {"pair": "Gd–Gd", "distance_Å": 6.54, "neighbours": 4, "spins": "parallel", "J_meV": 0.0}, {"pair": "Gd–Gd", "distance_Å": 9.25, "neighbours": 4, "spins": "parallel", "J_meV": 0.0}]}, "ground_state": {"method": "r²SCAN", "program": "dft", "energy_above_hull_meV_per_atom": 2, "magnetic_order": "antiferromagnetic"}, "notes_on_the_results": {"notes": ["They are fitted to E = −Σ J e·e over pairs of unit vectors, so a positive J favours parallel spins. There are 5 couplings, out to 9.2 Å, which take in those of longer bonds. Of the couplings, 1 is too small to tell from none, and taken as none. The fit misses the energies by 0.00 meV per spin, where those energies span 1.1 meV per spin.", "All of one atom's couplings add up to: Gd +1.09 meV. In such a sum each counts as positive where it favours this order. In the model, parallel spins lie 1.1 meV per spin above this order, with the structure held.", "In the model this order is stable against every small turn, so no spiral, canting or other order lies lower.", "In one direction its order has next to no stiffness, since its layers or chains are hardly coupled or since couplings cancel, and a lone layer or chain of such spins never quite orders. So the Monte Carlo's figure is only an estimate: the temperature at which the order spreads across the finite sample that was simulated, or across one of its layers. Whether and where the real crystal orders would depend on its anisotropy and on quantum fluctuations, which are left out.", "The magnons are from linear spin-wave theory without anisotropy. The long waves' speed in the slowest direction couldn't be settled."]}, "run_times": {"this_property": ["r²SCAN single point, 10 runs (spin-polarised): from 25 s (16 atoms, 75 k-points) to 75 s (32 atoms, 24 k-points) on 4 vCPUs (Intel Xeon), summing to 7.1 min.", "r²SCAN single point, 6 runs (32 atoms, spin-polarised): from 16 s (25 k-points) to 40 s (24 k-points) on 16 vCPUs (Intel Xeon), summing to 2.5 min.", "UppASD, classical Heisenberg Monte Carlo temperature scan with the model's ground state and spin waves (2 spins and 20 couplings per cell, supercells of some thousands of spins): 35 s on 16 vCPUs (AMD EPYC).", "Together these used 78 vCPU-minutes."]}}